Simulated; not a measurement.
{"formula": "TaOBr2", "space_group": "C2/m", "property": "relaxed structure and formation energy", "method": {"name": "r²SCAN+rVV10", "program": "dft", "known_error": "On layered crystals in our tests, it missed measured formation enthalpies by 0.08 eV per atom and volumes by 1.9% on average. Its competing phases and elements may have used any of our builds. Put on one zero, their energies agreed within 0.13 meV per atom in nine of ten, but about one magnetic run in fifty ended in another state."}, "notes": ["A learned potential took the relaxation's first steps, and DFT finished it. No distortion of lower symmetry was looked for, except any that an order of spins or orbitals brings, so the crystal may be unstable against one.", "The values with spin–orbit coupling rest on a further run, with no atom moved. All the others leave it out.", "The hull is built from a list of measured and predicted phases of these elements, in the same method. Most of those were relaxed by a learned potential and then loosely by DFT, which in a few left the potential's cell as it was.", "In our tests the cohesive energies of 22 transition metals missed by 0.4 eV per atom on average, and a compound carries its elements' errors in proportion.", "A label such as Br1 counts that element's sites, in the structure's order.", "The formation energy is relative to bcc Ta, O₂ molecules and solid Br₂.", "The gap of a halide in r²SCAN+rVV10 is typically 25 to 35% too narrow, by our tests."], "caution": "Some of these results are doubtful; see the notes after them.", "structure": {"cell": {"a": 14.044, "b": 3.837, "c": 6.953, "beta": 105.26}, "sites": [["Ta", "4i", -0.0003, 0, 0.2128], ["O", "4i", 0.499, 0, 0.2234], ["Br", "4i", 0.1315, 0, 0.5688], ["Br", "4i", 0.1556, 0, 0.0843]], "relaxed_in": "r²SCAN+rVV10", "before_relaxation": {"source": "a calculated one from the Open Quantum Materials Database", "space_group": "C2/m", "cell": {"a": 15.327, "b": 3.871, "c": 7, "beta": 105.14}, "sites": [["Ta", "4i", 0, 0, 0.2136], ["O", "4i", 0.5, 0, 0.2239], ["Br", "4i", 0.1211, 0, 0.5693], ["Br", "4i", 0.1435, 0, 0.0822]]}}, "values": {"formation_energy_eV_per_atom": -1.799, "energy_above_hull_meV_per_atom": 0, "cohesive_energy_eV_per_atom": 5.34, "band_gap_eV": 1.13, "gap_is_direct": false, "least_direct_gap_eV": 1.33, "density_g_per_cm3": 6.56, "volume_Å3_per_atom": 22.59, "magnetic_order": "none", "formation_energy_with_spin_orbit_eV_per_atom": -1.794, "band_gap_with_spin_orbit_eV": 1.11, "least_direct_gap_with_spin_orbit_eV": 1.3, "dimensions_of_bonding": 2, "is_polar": false, "nearest_neighbours_Å": {"Ta–O": 1.92, "Ta–Br": 2.57}, "neighbours": {"Ta": "2 O at 1.92 Å (175° apart), 4 Br at 2.57 to 2.68 Å and 1 Ta at 2.96 Å [TaO₂Br₄ octahedron, angles 83 to 110°]", "O": "2 Ta at 1.92 Å (175° apart)", "Br1": "2 Ta at 2.67 and 2.68 Å (96° apart)", "Br2": "2 Ta at 2.57 and 2.58 Å (70° apart)"}, "lowest_mixture_of_other_formulas": [{"formula": "TaO2Br", "space_group": "Cmcm", "share_of_atoms": 0.4, "formation_energy_eV_per_atom": -2.529, "structure_is_from": "OQMD"}, {"formula": "Ta2Br5", "space_group": "Ia-3d", "share_of_atoms": 0.35, "formation_energy_eV_per_atom": -1.029, "structure_is_from": "the Materials Project"}, {"formula": "TaOBr3", "space_group": "P4_2/mnm", "share_of_atoms": 0.25, "formation_energy_eV_per_atom": -1.65, "structure_is_by_analogy": true}], "energy_above_that_mixture_meV_per_atom": -15}, "notes_on_the_results": {"notes": ["Through its 2 O and 4 Br, Ta shares edges with 2 Ta, and corners with 2 Ta (Ta–O–Ta 175°).", "The strongest bonds, judged by their lengths, form layers, and the shortest contact between those is Br–Br at 3.70 Å.", "Learned potentials relaxed some other structures of this formula and put them higher, and DFT didn't calculate them, so one may still be lower.", "No lower state came from starting with parallel or opposed spins.", "The band gap is indirect, from the zone-boundary point k = (1, 0, 0) to the zone-boundary point k = (1, 0, −0.5). The least direct gap lies at the zone-boundary point k = (1, 0, −0.5). Here k is in the reciprocal axes of the conventional cell."]}, "run_times": {"relaxation_and_ground_state": ["The learned potential PET-MAD, first guess at the structure, which DFT may not use (8 atoms): 14 s on 4 vCPUs (AMD EPYC).", "r²SCAN+rVV10 single point, 4 runs (8 atoms): from 6 s (36 k-points) to 13 s (36 k-points, spin-polarised, light settings) on 4 vCPUs, summing to 38 s.", "r²SCAN+rVV10 relaxation, 2 runs (8 atoms): 8 s (240 k-points, 2 steps) and 13 s (60 k-points, 9 steps) on 16 vCPUs (AMD EPYC).", "r²SCAN+rVV10 relaxation (8 atoms, 60 k-points, 4 steps): 18 s on 4 vCPUs (Intel Xeon).", "r²SCAN+rVV10 single point with band energies, 2 runs (8 atoms, 60 k-points): 12 s (bands at 29 k-points) and 18 s (bands at 87 k-points) on 4 vCPUs (Intel Xeon).", "r²SCAN+rVV10+SOC single point with band energies (8 atoms, 36 k-points, bands at 10 k-points): 4 s on 16 vCPUs (AMD EPYC).", "Together these used 13 vCPU-minutes."]}}